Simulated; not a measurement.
{"reaction": "Hf(NEtMe)(OMe)3 → HfH(OMe)3 + MeN=CHMe", "what": "β-Hydride elimination from NEtMe in (ethylmethylamido)trimethoxohafnium, in the gas", "ligands": {"NEtMe": "ethylmethylamido", "OMe": "methoxo"}, "about": "Each species is calculated as one uncharged molecule in vacuum, in its lowest form found, whatever its form in a real solid, liquid or vapour. Molecules are chosen to fill series, and some have never been made.", "series": ["β-Hydride elimination from NEtMe in M(NEtMe)(OMe)3, in the gas", "β-Hydride elimination from X in Hf(OMe)3X, in the gas", "β-Hydride elimination from NEtMe in Hf(NEtMe)Z3, in the gas"], "method": {"program": "The DFT code, in Gaussian basis sets, with all electrons and scalar relativity (X2C).", "structures": "Shapes, conformers and spins were searched with the learned potential OrbMol-v2. The lowest few of each spin were then relaxed in PBE0-D3(BJ), which also gave the harmonic vibrations. That used x2c-TZVPPall on C and H, and the energies' basis on other atoms.", "energies": "Single points on those structures, each with a search for lower electronic states, in x2c-TZVPPall (quadruple zeta from K on) with added diffuse functions, and with no counterpoise correction. Open shells are unrestricted, and so is a singlet where that lowers it. Each species has the spin that is lowest in ωB97M-V, which is the main method. ωB97M(2) is a double hybrid.", "CCSD(T)": "On restricted Hartree–Fock orbitals, in x2c-TZVPPall, plus MP2's change on going to x2c-QZVPPall with added diffuse functions. Hf to Hg instead have cc-pwCVTZ-PP and cc-pwCVQZ-PP, with core potentials. The valence is correlated, with any shells just under it, and the rest is frozen. It isn't extrapolated to a complete basis.", "thermal_terms": "An ideal gas at 1 bar, of rigid rotors with PBE0-D3(BJ)'s unscaled harmonic vibrations. The entropy of modes under about 100 cm⁻¹ is damped by Grimme's formula. Only one conformer counts, so entropies and free energies of floppy molecules are rough. All the methods share these terms, and the spin–orbit shift.", "charges_and_bond_orders": "Intrinsic charges and spin populations come from the DFT code's own form of intrinsic atomic orbitals, and bond orders are Wiberg–Mayer indices in similar orbitals.", "spin_orbit_coupling": "Its shift is that of self-consistent two-component PBE0, in a triple-zeta basis with spin–orbit core potentials on heavy atoms. A light degenerate radical has its first-order lowering instead, and a free F, Cl or Br atom has its hydride's shift plus that lowering (an atom's from the DFT code's built-in PBE atom)."}, "check_against_measurements": "This kind of step is unchecked, as the check had no such case. On 16 measured enthalpies of reductive elimination (of H2, CH4, SiH4 or a halogen, mostly from groups 13 and 14), ωB97M-V is off by a mean of 11 kJ/mol (3.7%), and passes the marks that were set beforehand.", "check_of_the_search": "Of 139 random reactions that were searched again, with 2.5 times the effort and other random starts, 0 of 263 species and 2 of 32 saddles came out over 4 kJ/mol lower. The largest fall in a barrier was 41 kJ/mol (13%). The reaction enthalpies moved by a mean of 0.1 kJ/mol (0.04%). That leaves out 1 whose repeat hadn't ended.", "products_less_reactants": {"enthalpy_at_298_K_kJ_per_mol": {"ωB97M-V": 164.3, "PBE0-D3(BJ)": 173.2, "r²SCAN-D4": 169.4, "ωB97M(2)": 169.3, "CCSD(T)": 170.5}, "agreement": "The 5 values agree on its sign. They span 9 kJ/mol, or 5% of ωB97M-V's.", "its_parts_kJ_per_mol": {"ωB97M-V electronic energy": 182.5, "spin–orbit shift": -0.1, "PBE0-D3(BJ) zero-point energy": -17.8, "heating to 298 K": -0.3}, "PBE0-D3(BJ)_entropy_at_298_K_J_per_mol_K": 166, "ωB97M-V_Gibbs_energy_at_1_bar_kJ_per_mol": {"298 K": 115, "500 K": 78, "700 K": 41}, "D3(BJ)_dispersion's_part_of_PBE0's_value_kJ_per_mol": 18.2}, "barrier": {"path": "One step, in the reactant's spin, in which a hydrogen moves from the ligand's β carbon to the centre, through a four-membered ring. No other mechanism was searched, and one may be faster.", "search": "It's the lowest found in 40 tries with the learned potential OrbMol-v2, refined in PBE0-D3(BJ). It was followed downhill to both sides in PBE0-D3(BJ) too.", "check_against_measurements": "This reaction counts as unchecked, as the check had too few cases like it. A check on 9 measured activation energies (of β-hydride elimination from alkyls of B, Al and Ga, and of the decay of SiH4, Si2H6 and GeH4) missed its marks, as only 5 gave a saddle in PBE0. With ωB97M-V added for such saddles, 9 of the same cases give one, and ωB97M-V is off by a mean of 10 kJ/mol (6.3%), and most on Si2H6, whose saddle lies under its products. Its changes between like molecules are 83% off, and too few are clear for a verdict.", "notes": ["In enthalpy the saddle lies below the separate products, so parting those takes more than this barrier."], "from_the_separate_reactants_to_the_saddle_without_tunnelling": {"enthalpy_at_298_K_kJ_per_mol": {"ωB97M-V": 162.0, "PBE0-D3(BJ)": 167.7, "r²SCAN-D4": 156.8, "ωB97M(2)": 164.8, "CCSD(T)": 167.6}, "agreement": "The 5 values agree on its sign. They span 11 kJ/mol, or 7% of ωB97M-V's.", "its_parts_kJ_per_mol": {"ωB97M-V electronic energy": 177.8, "spin–orbit shift": 0.1, "PBE0-D3(BJ) zero-point energy": -13.8, "heating to 298 K": -2.1}, "PBE0-D3(BJ)_entropy_at_298_K_J_per_mol_K": -16, "ωB97M-V_Gibbs_energy_at_1_bar_kJ_per_mol": {"298 K": 167, "500 K": 169, "700 K": 170}, "D3(BJ)_dispersion's_part_of_PBE0's_value_kJ_per_mol": -2.3}, "saddle_in_PBE0-D3(BJ)": {"imaginary_wavenumber_cm⁻¹": 201, "breaking": [{"bond": "C–H", "length_Å": 1.943, "order": 0.18}, {"bond": "Hf–N", "length_Å": 2.389, "order": 0.33}], "forming": [{"bond": "Hf–H", "length_Å": 1.931, "order": 0.55}], "moving_hydrogen's_intrinsic_charge_e": -0.32, "centre's_intrinsic_charge_e": 1.44, "atoms_Å": "Hf 0.000 0.000 0.000; C -1.554 -2.380 -1.648; C -2.037 -1.753 -0.382; N -1.361 -1.825 0.722; C -2.114 -1.516 1.930; H -1.953 -3.400 -1.676; H -0.467 -2.445 -1.682; H -1.923 -1.843 -2.520; H -1.669 0.063 -0.970; H -3.104 -1.508 -0.358; H -2.864 -2.291 2.112; H -1.439 -1.480 2.782; H -2.626 -0.548 1.864; C 0.104 1.406 2.947; O -0.102 0.665 1.796; H 0.167 2.476 2.722; H 1.031 1.106 3.447; H -0.722 1.256 3.652; C 0.835 2.543 -1.891; O 0.622 1.506 -1.003; H 1.058 3.473 -1.357; H -0.050 2.714 -2.514; H 1.680 2.322 -2.552; C 1.945 -2.528 -0.137; O 1.378 -1.296 -0.429; H 2.845 -2.410 0.476; H 2.239 -3.042 -1.059; H 1.243 -3.172 0.406"}}, "rates": {"method": "Transition-state theory for this one path, with no tunnelling or recrossing. It's capped where the step or its reverse would outrun the collisions of hard spheres 5 Å across. It's the forward rate alone, in the high-pressure limit, so a small molecule at a reactor's pressure can be far slower, and a surface far faster. The rates aren't checked against measurements, and an error of 10 kJ/mol changes one 8-fold at 300 °C. The methods share their entropies, whose error can be tenfold too, and isn't in the spread.", "200 °C": {"log10_of_the_rate_per_s": {"ωB97M-V": -5.6, "PBE0-D3(BJ)": -6.2, "r²SCAN-D4": -5.0, "ωB97M(2)": -5.9, "CCSD(T)": -6.2}, "spread_across_methods_in_powers_of_ten": 1.2, "in_ωB97M-V": {"set_by": "the saddle", "ΔH_kJ_per_mol": 162, "log10_of_the_prefactor_of_exp(−ΔH/RT)_per_s": 12.3}}, "300 °C": {"log10_of_the_rate_per_s": {"ωB97M-V": -2.4, "PBE0-D3(BJ)": -2.9, "r²SCAN-D4": -1.9, "ωB97M(2)": -2.6, "CCSD(T)": -2.9}, "spread_across_methods_in_powers_of_ten": 1.0, "in_ωB97M-V": {"set_by": "the saddle", "ΔH_kJ_per_mol": 162, "log10_of_the_prefactor_of_exp(−ΔH/RT)_per_s": 12.4}}, "400 °C": {"log10_of_the_rate_per_s": {"ωB97M-V": 0.0, "PBE0-D3(BJ)": -0.5, "r²SCAN-D4": 0.4, "ωB97M(2)": -0.3, "CCSD(T)": -0.5}, "spread_across_methods_in_powers_of_ten": 0.8, "in_ωB97M-V": {"set_by": "the saddle", "ΔH_kJ_per_mol": 162, "log10_of_the_prefactor_of_exp(−ΔH/RT)_per_s": 12.5}}}, "species": [{"species": "Hf(NEtMe)(OMe)3", "name": "(ethylmethylamido)trimethoxohafnium", "formula": "C6H17HfNO3", "spin": "singlet", "starts_relaxed": {"by the learned potential": 40, "by DFT, until clearly higher": 3}, "in_PBE0-D3(BJ)": {"bonds_to_the_centre": [{"ligand": "NEtMe", "count": 1, "distances_Å": {"Hf–N": 2.044}, "bond_order": 0.92, "relaxed_force_constant_N_per_m": 298, "ligand's_intrinsic_charge_e": -0.37}, {"ligand": "OMe", "count": 3, "distances_Å": {"Hf–O": 1.915}, "bond_order": 1.01, "relaxed_force_constant_N_per_m": 388, "ligand's_intrinsic_charge_e": -0.37}], "angles_degrees": {"N–Hf–O": [105, 110], "O–Hf–O": [109, 111]}, "centre's_charge_e": {"intrinsic": 1.52, "Bader": 2.63}, "dipole_moment_D": 0.39, "highest_filled_level_eV": -5.86, "orbital_gap_eV": 5.61, "zero_point_energy_kJ_per_mol": 612.9, "entropy_at_298_K_J_per_mol_K": 598, "strongest_harmonic_infrared_bands_[cm⁻¹,km/mol]": [[1224, 1280], [1255, 246], [2966, 242], [2998, 322], [3060, 128]], "atoms_Å": "Hf 0.000 0.000 0.000; C -1.551 -1.679 -2.277; C -2.468 -1.562 -1.075; N -1.872 -0.820 0.011; C -2.773 -0.724 1.136; H -2.032 -2.246 -3.076; H -0.623 -2.196 -2.018; H -1.297 -0.694 -2.678; H -3.410 -1.082 -1.385; H -2.745 -2.571 -0.732; H -3.044 -1.717 1.523; H -2.318 -0.163 1.954; H -3.710 -0.217 0.864; C 0.603 1.496 2.857; O 0.192 0.818 1.720; H 0.865 2.533 2.623; H 1.479 1.015 3.306; H -0.197 1.509 3.604; C 0.130 2.134 -2.508; O 0.153 1.302 -1.403; H 0.619 3.089 -2.287; H -0.899 2.346 -2.820; H 0.653 1.675 -3.355; C 2.178 -2.414 -0.556; O 1.326 -1.362 -0.275; H 2.619 -2.816 0.362; H 2.995 -2.091 -1.210; H 1.645 -3.230 -1.059"}}, {"species": "HfH(OMe)3", "name": "hydridotrimethoxohafnium", "formula": "C3H10HfO3", "spin": "singlet", "starts_relaxed": {"by the learned potential": 32, "by DFT, until clearly higher": 1}, "in_PBE0-D3(BJ)": {"bonds_to_the_centre": [{"ligand": "H", "count": 1, "distances_Å": {"Hf–H": 1.851}, "bond_order": 0.82, "relaxed_force_constant_N_per_m": 164, "ligand's_intrinsic_charge_e": -0.36}, {"ligand": "OMe", "count": 3, "distances_Å": {"Hf–O": 1.904}, "bond_order": 1.02, "relaxed_force_constant_N_per_m": 418, "ligand's_intrinsic_charge_e": -0.36}], "angles_degrees": {"H–Hf–O": [105], "O–Hf–O": [113]}, "centre's_charge_e": {"intrinsic": 1.45, "Bader": 2.54}, "dipole_moment_D": 2.69, "highest_filled_level_eV": -7.58, "orbital_gap_eV": 7.27, "zero_point_energy_kJ_per_mol": 342.3, "entropy_at_298_K_J_per_mol_K": 470, "strongest_harmonic_infrared_bands_[cm⁻¹,km/mol]": [[576, 304], [1221, 1328], [1696, 309], [3013, 320], [3082, 204]], "atoms_Å": "Hf 0.000 0.000 0.000; H -0.645 -1.471 -0.921; C 1.922 -1.091 2.434; O 1.100 -0.710 1.383; H 2.919 -0.651 2.329; H 1.503 -0.771 3.393; H 2.029 -2.180 2.454; C -2.576 1.659 1.191; O -1.543 0.902 0.658; H -2.684 2.606 0.652; H -2.390 1.884 2.247; H -3.521 1.114 1.119; C 1.710 1.853 -2.109; O 0.972 1.016 -1.285; H 2.730 1.973 -1.730; H 1.768 1.435 -3.118; H 1.248 2.843 -2.174"}}, {"species": "MeN=CHMe", "name": "N-methylethanimine", "formula": "C3H7N", "smiles": "CC=NC", "spin": "singlet"}], "run_times": ["search over shapes, conformers and spins, with the learned potential OrbMol-v2, 3 runs (11 to 28 atoms): 27 to 277 s each on 4 vCPUs (AMD EPYC).", "PBE0-D3(BJ) relaxations and vibrations, in the DFT code (28 atoms): 556 s on 16 vCPUs (AMD EPYC).", "single points in four functionals, with PBE0's charges and bond orders, in the DFT code, 2 runs (28 atoms): 171 to 214 s each on 16 vCPUs (AMD EPYC).", "PBE0-D3(BJ) relaxations and vibrations, in the DFT code (17 atoms): 128 s on 8 vCPUs (AMD EPYC).", "single points in four functionals, with PBE0's charges and bond orders, in the DFT code (17 atoms): 82 s on 8 vCPUs (AMD EPYC).", "PBE0-D3(BJ) relaxations and vibrations, in the DFT code (11 atoms): 15 s on 4 vCPUs (AMD EPYC).", "single points in four functionals, with PBE0's charges and bond orders, in the DFT code (11 atoms): 34 s on 4 vCPUs (AMD EPYC).", "PBE0 single points without and with spin–orbit coupling, in the DFT code, 3 runs (17 to 28 atoms): 7 to 32 s each on 8 vCPUs (AMD EPYC).", "CCSD(T) in a triple-zeta basis, and MP2 in a quadruple-zeta one, in the DFT code (28 atoms): 68 s on one H100.", "CCSD(T) in a triple-zeta basis, and MP2 in a quadruple-zeta one, in the DFT code (17 atoms): 307 s on 16 vCPUs (AMD EPYC).", "PBE0 single points without and with spin–orbit coupling, in the DFT code (11 atoms): 4 s on 4 vCPUs (AMD EPYC).", "CCSD(T) in a triple-zeta basis, and MP2 in a quadruple-zeta one, in the DFT code (11 atoms): 12 s on 8 vCPUs (AMD EPYC).", "search for the saddle point, with the learned potential OrbMol-v2 (28 atoms): 835 s on 4 vCPUs (AMD EPYC).", "PBE0-D3(BJ) saddle search and vibrations, in the DFT code (28 atoms): 1,104 s on 16 vCPUs (AMD EPYC).", "CCSD(T) in a triple-zeta basis, and MP2 in a quadruple-zeta one, in the DFT code (28 atoms): 55 s on one H200."]}